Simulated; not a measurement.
{"formula": "La3MnFe8", "space_group": "R3m", "property": "orbital make-up of the electronic states", "method": {"name": "r²SCAN, with Löwdin's projections of the states", "program": "our DFT code", "known_error": "In our tests on 61 crystals, our DFT code and VASP agreed within 0.05 eV on a centre and 1 point on a share nine times in ten, but another choice of orbitals often changes a share by 10 to 60% of itself, and typically moves a centre by 0.1 eV, or by 0.3 for an early metal's d and 0.7 for a metal's p."}, "notes": ["Our DFT code projects the states on free atoms' orbitals, made orthogonal by Löwdin's method, and our own script averages over energy, so counts and shares are approximate.", "A shell's centre is the mean energy of the middle 80% of its filled states, over all its element's atoms, and its marks are the means around their 10% and 90% points. Its count includes its share of the bonds, so a formally empty shell has one too.", "Energies are from the Fermi level, and states are counted down to −12 eV, or −17 for La 5d. A shell may have gaps between its marks, so its centre is a mean and needn't be a level. Weight in a distant band can pull a mark far out, and the centre too.", "Densities of states are of both spins, and are converged to about 5%, except beside narrow peaks and in dips. Those at the Fermi level are averaged over about 0.1 eV, so beside a steep edge they take in its tail.", "The rest of the states lies in shells that aren't named, such as most elements' outer s, or in no orbital, as between the atoms. Most metals' empty p shells aren't projected on, so their neighbours' counts and shares take in part of that weight.", "The d shell of La is wide enough to take in part of the neighbours' states, so its weight in the filled states and at the Fermi level can be too high.", "The f shell of La is empty in the free atom, so its count is mixed in from other states, and its weight in the filled states and at the Fermi level depends much on the projection.", "The remaining notes are on the crystal's structure and ground state.", "r²SCAN puts the magnetic metals Cr, Fe and Co too low in energy beside many of their compounds, so one that has been made can seem unstable, most of all where that element is among its competing phases.", "r²SCAN can give a metal moments that are too large, or that the real one lacks, and can choose the wrong order."], "values": {"filled_shells": {"La 5d": {"electrons_per_atom": 2.9, "centre_eV": -2.39, "lower_mark_eV": -4.6, "upper_mark_eV": -0.6}, "La 4f": {"electrons_per_atom": 0.3, "centre_eV": -1.54, "lower_mark_eV": -3.5, "upper_mark_eV": -0.4}, "Mn 3d": {"electrons_per_atom": 5.5, "centre_eV": -2.73, "lower_mark_eV": -4.0, "upper_mark_eV": -1.3}, "Fe 3d": {"electrons_per_atom": 6.7, "centre_eV": -2.49, "lower_mark_eV": -4.0, "upper_mark_eV": -0.8}}, "states_at_the_fermi_level_per_eV_per_atom": 0.69, "mean_states_per_eV_per_atom_in_ranges_from_the_fermi_level": {"−1.5 to 0 eV": 1.15, "−0.3 to 0 eV": 0.66, "0 to 0.3 eV": 0.9, "0 to 1.5 eV": 0.99}, "shares_at_the_fermi_level_percent": {"Fe 3d": 61, "La 5d": 15, "Mn 3d": 3, "La 4f": 3, "the rest": 19}, "states_at_the_fermi_level_per_eV_per_atom_of_its_element": {"La 5d": 0.4, "La 4f": 0.073, "Mn 3d": 0.24, "Fe 3d": 0.63}}, "structure": {"cell": {"a": 5.212, "c": 25.559}, "sites": [["La", "3a", 0, 0, 0], ["La", "3a", 0, 0, 0.1291], ["La", "3a", 0, 0, 0.5101], ["Mn", "3a", 0, 0, 0.6324], ["Fe", "3a", 0, 0, 0.3173], ["Fe", "3a", 0, 0, 0.8187], ["Fe", "9b", 0.1667, 0.8333, 0.904], ["Fe", "9b", 0.1703, 0.8297, 0.3972]], "relaxed_in": "r²SCAN", "starting_structure": "a guess, made by putting other elements into a known structure and scaling its cell"}, "ground_state": {"method": "r²SCAN", "program": "our DFT code", "energy_above_hull_meV_per_atom": 196, "magnetic_order": "ferromagnetic"}, "notes_on_the_results": {"notes": ["Within 1.5 eV of the Fermi level the density of states, per eV and atom and averaged over about 0.1 eV, is highest (1.95) at −1.10 eV. Within 1.5 eV of the Fermi level it is lowest (0.65) at −0.05 eV."]}, "run_times": {"this_property": ["Our DFT code, r²SCAN single point with density of states (12 atoms, 8×8×8 k-mesh, 15×15×15 k-mesh for the density of states, spin-polarised): 4.5 min on 16 vCPUs (AMD EPYC)."]}}